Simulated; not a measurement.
{"formula": "Ag2VO(P2O7)", "space_group": "P2_1/c", "property": "surface energy and band edges", "of": {"face": "(0 1 0)", "termination": "O, with Ag at 0.19 Å beneath it as cut"}, "method": {"name": "r²SCAN+U (U = 1 eV on V) on a slab, with HSE06 for the band edges that are marked so", "program": "dft", "known_error": "Magnets with a gap are untested, and on ten faces of other crystals ionisation energies were on average 0.8 eV too low in r²SCAN and 0.4 eV off in HSE06, and up to 1.7 and 1.1 too low. No slab in those tests had a U."}, "notes": ["The slab was started in the crystal's magnetic order, and no other was tried at the face.", "The moments are sizes, for each element's outermost atoms, however deep those lie. Each is within a sphere whose radius is about 0.4 of its atom's shortest bond, so a change in that bond at the face changes the value by that alone.", "In the slab's middle, the orbitals that have a U started from the crystal's own filling. Near its faces they went on from a thinner slab's, which had started from that too. The free atoms were slightly shaken. The outer ions' other fillings weren't searched, and one may lie lower.", "The slab is bare and stoichiometric. A learned potential (PET-OMat) chose its cut and starting positions, from which r²SCAN+U relaxed it, with its middle held. A reconstruction may have been missed.", "The remaining notes are on the crystal's structure and ground state.", "r²SCAN+U can choose the wrong magnetic order, or give one to a crystal that really has none.", "A U can give moments to a compound with one d electron that really has none, as it does the metal SrVO₃, and VO₂, whose ions really pair."], "caution": "Some of these results are doubtful; see the notes after them.", "values": {"surface_energy_J_per_m2": 0.31, "ionisation_energy_eV": 6.19, "electron_affinity_eV": 4.2, "ionisation_energy_hse06_eV": 7.22, "electron_affinity_hse06_eV": 3.61, "gap_at_face_eV": 1.99, "tensile_surface_stress_averaged_over_directions_N_per_m": 0.9, "outer_atoms_move_out_from_slab_middle_A": {"O": -0.05}, "moment_within_spheres_of_topmost_atoms_μB": {"V": 0.76}, "their_moment_within_spheres_in_the_crystal_μB": {"V": 0.76}}, "structure": {"cell": {"a": 7.669, "b": 13.746, "c": 6.278, "beta": 99.32}, "sites": [["Ag", "4e", 0.0323, 0.1448, 0.4246], ["Ag", "4e", 0.45, 0.2096, 0.3507], ["V", "4e", 0.2752, 0.5776, 0.7341], ["P", "4e", 0.1381, 0.1265, 0.965], ["P", "4e", 0.328, 0.5209, 0.2509], ["O", "4e", 0.0366, 0.6405, 0.6873], ["O", "4e", 0.1307, 0.0531, 0.1436], ["O", "4e", 0.2157, 0.2235, 0.0487], ["O", "4e", 0.2175, 0.5415, 0.0301], ["O", "4e", 0.2781, 0.5911, 0.4179], ["O", "4e", 0.2766, 0.0866, 0.8161], ["O", "4e", 0.3954, 0.6728, 0.8174], ["O", "4e", 0.4759, 0.0195, 0.2589]], "relaxed_in": "r²SCAN+U (U = 1 eV on V)", "starting_structure": "a measured one from the Crystallography Open Database", "slab": {"atoms": 104, "thickness_A": 27.5, "surface_cell": {"a": 6.28, "b": 7.67, "gamma": 99.3}}}, "ground_state": {"method": "r²SCAN+U", "program": "dft", "energy_above_hull_meV_per_atom": 0, "magnetic_order": "ferrimagnetic", "kind_of_order_is_decided_in_this_method": false}, "notes_on_the_results": {"notes": ["In HSE06 the crystal and the slab may have their open shells in different states, so its band edges are less sure.", "The cut breaks 12.6 Ag–O (2.35 to 2.52 Å) bonds per nm², besides 4.2 Ag–O (3.06 Å) contacts, for the two new faces together.", "The remaining notes are on the crystal's structure and ground state.", "The magnetic order is undecided, since the lowest states are too close to rank with confidence.", "The gap depends on the order: in r²SCAN+U and on the same k-points, another state, with opposed spins and no net moment, has a gap that is 0.18 eV wider."]}, "run_times": {"this_property": ["The learned potential PET-OMat, first guess at the structure, which DFT may not use (52 atoms): 15 s on 4 vCPUs (AMD EPYC).", "The learned potential PET-OMat, screening and relaxations of candidate slabs, 6 runs: from 10 s (at most 96 atoms) to 25 min (at most 200 atoms, 11 faces) on 16 vCPUs (AMD EPYC), summing to 38 min.", "r²SCAN+U relaxation in a fixed cell, 11 runs (spin-polarised): from 1.7 min (52 atoms, 24 k-points, 8 steps) to 12 min (156 atoms, 6 k-points, cell with vacuum, 10 steps) on 16 vCPUs, summing to 60 min.", "r²SCAN+U single point, 15 runs (spin-polarised): from 17 s (52 atoms, 4 k-points, cell with vacuum) to 10 min (156 atoms, 6 k-points, cell with vacuum) on 16 vCPUs, summing to 37 min.", "r²SCAN+U single point with band energies, 5 runs (spin-polarised): from 52 s (52 atoms, 12 k-points, bands at 1 k-point) to 18 min (156 atoms, 6 k-points, bands at 17 k-points, cell with vacuum) on 16 vCPUs, summing to 45 min.", "HSE06 single point with band energies (52 atoms, 12 k-points, bands at 3 k-points, spin-polarised): 3.7 min on 32 vCPUs (Intel Xeon).", "HSE06 single point (52 atoms, 4 k-points, spin-polarised, cell with vacuum): 24 min on 16 vCPUs (AMD EPYC).", "HSE06 single point, 3 runs (104 atoms, 2 k-points, spin-polarised, cell with vacuum): 50 to 65 min each on 32 vCPUs (AMD EPYC), summing to 2.8 h.", "Together these used 145 vCPU-hours.", "These runs were for 4 cuts of its faces together."]}}